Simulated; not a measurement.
{"formula": "Bi2Te2Se", "space_group": "R-3m", "property": "core-level binding energy in X-ray photoemission", "of": {"line": "Te 3d5/2"}, "method": {"name": "HSE06 without the valence electrons' spin–orbit coupling, with a core electron taken out of one atom in a supercell of 45 atoms, and the valence electrons relaxed (ΔSCF)", "program": "dft", "known_error": "In our tests without moments, this calculation in HSE06 put 15 measured lines of elements past Ti too low by 0.4 to 2.8 eV, so only differences between one element's crystals should be set against measurements."}, "notes": ["The hole leaves the supercell charged. The DFT code adds 0.09 eV for its periodic images, with the electrons' permittivity of 14.4 to 22.7 that it gives in r²SCAN.", "Counted from the valence band's top, an energy tells as much of that top as of the atom's charge, and a spectrum that is counted from the Fermi level would lie higher.", "If the valence band's top is mainly of the p states of Te, spin–orbit coupling would raise it, and the energy with it, by tenths of an eV.", "The energies are the calculation's own, with no measured line to set their scale. In the supercell, the DFT code's search for a lower state of the electrons was off. Satellites, vibrations and surfaces are left out.", "The remaining notes are on the crystal's structure and ground state.", "The ground state's two gaps alone don't show whether spin–orbit coupling has inverted the bands.", "Without spin–orbit coupling, the gap in r²SCAN+rVV10 of a compound of Pb, Bi or Po can be far wider than the real one, as it is in PbTe and Bi₂Te₃.", "With spin–orbit coupling a gap in r²SCAN+rVV10 is usually too narrow, unless the bands are inverted, so it needn't be nearer the real one than the gap without."], "values": {"binding_energy_from_the_valence_band_top_eV": 568.97, "counted_from": "the valence band's top"}, "structure": {"cell": {"a": 4.302, "c": 30.935}, "sites": [["Bi", "6c", 0, 0, 0.3931], ["Te", "6c", 0, 0, 0.2168], ["Se", "3a", 0, 0, 0]], "relaxed_in": "r²SCAN+rVV10", "starting_structure": "a calculated one from the Materials Project"}, "ground_state": {"method": "r²SCAN+rVV10", "program": "dft", "energy_above_hull_meV_per_atom": 0, "magnetic_order": "none"}, "notes_on_the_results": {"notes": ["The same calculation in plain r²SCAN gives 571.80 eV. Part of that difference is the core's own, and alike in all of the element's crystals."]}, "run_times": {"this_property": ["HSE06 single point (5 atoms, 54 k-points): 22 s on 16 vCPUs (AMD EPYC).", "r²SCAN DFPT permittivity and Born charges with their ground state (5 atoms, 242 k-points, 4,840-point k-mesh for the field's response in a reduced basis): 7.0 min on 32 vCPUs (AMD EPYC).", "pydefect, image-charge correction: 2 s on 4 vCPUs (Intel Xeon).", "HSE06 ΔSCF core-level binding energy from a ground state and a spin-polarised core-hole run (45 atoms, 6 k-points): 63 min on 32 vCPUs (Intel Xeon).", "r²SCAN+rVV10 single point (5 atoms, 54 k-points): 13 s on 4 vCPUs (AMD EPYC).", "r²SCAN single point (5 atoms, 54 k-points): 5 s on 4 vCPUs (AMD EPYC).", "r²SCAN ΔSCF core-level binding energy from a ground state and a spin-polarised core-hole run (45 atoms, 6 k-points): 80 s on 16 vCPUs (AMD EPYC).", "Together these used 38 vCPU-hours."]}}